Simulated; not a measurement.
{"formula": "AcSF", "space_group": "P4/nmm", "property": "point defect", "of": {"defect": "interstitial F"}, "method": {"name": "HSE06 supercell at one k-point, with the atoms held where r²SCAN left them after a search in PBEsol, and corrected for its size", "program": "VASP 6.6.1, with our DFT code for the band gap and the permittivities, and pydefect 0.10.1 for the correction", "known_error": "This sort of defect wasn't checked systematically, but donors' levels deeper than 0.1 eV were 0.3 eV from measured ones on average, and anion vacancies' 0.5 eV."}, "notes": ["Charges from +1 to −1 were calculated, in a supercell of 48 atoms whose images lie 11.0 Å apart. There, at one mean-value k-point, away from Γ, VASP relaxed nine defect structures with PBEsol, and then, with r²SCAN, the best at each charge that the defect held. A relaxation stops, often at its first step in the second functional, once it is predicted to gain under 4 meV more in the first or 8 meV in the second, and that gain is counted. One that runs out of steps may have up to 50 meV left. The size correction (after Kumagai and Oba) uses a static permittivity of 15.4 to 15.9 by axis.", "Only its likeliest places were calculated, so a lower one may have been missed. Only the nearest neighbours are listed, so longer bonds may be left out.", "The remaining notes are on the crystal's structure and ground state.", "The gap in r²SCAN is typically 20 to 30% too narrow, by our tests."], "caution": "Some of these results are doubtful; see the notes after them.", "structure": {"origin_choice": 2, "cell": {"a": 4.218, "c": 7.1}, "sites": [["Ac", "2c", 0.25, 0.25, 0.2299], ["S", "2c", 0.25, 0.25, 0.6566], ["F", "2a", 0.75, 0.25, 0]], "relaxed_in": "r²SCAN", "starting_structure": "a guess, made by putting other elements into another crystal's structure, and relaxing or resizing it with learned potentials"}, "values": {"host_band_gap_eV": 2.92, "stable_charges": [1, -1], "transition_levels": [{"charges": "+1/-1", "above_valence_band_eV": 1.62, "below_conduction_band_eV": 1.3}]}, "ground_state": {"method": "r²SCAN", "program": "our DFT code", "energy_above_hull_meV_per_atom": 0, "magnetic_order": "none"}, "notes_on_the_results": {"notes": ["VASP then ran HSE06 on two of the defect's structures and on the perfect cell, with the atoms held. Those are the states that were stable in r²SCAN or might become so, and the hybrid hasn't tested any other charge. The valence-band top is the perfect cell's highest level, moved by r²SCAN's step from its k-point to the true top, and the gap of 2.9 eV is HSE06's by our DFT code. These values leave out spin–orbit coupling, which narrows the ground state's gap by 0.07 eV.", "As the Fermi level rises through the gap, the defect's charge goes from +1 to −1. (+1/−1) lies 1.62 eV above the valence-band top and 1.30 eV below the conduction-band bottom. It takes more than one electron at once (negative U), and there the charge 0 lies 1.27 eV higher by a hydrogen-like estimate.", "Counting from the valence-band top, the study from r²SCAN's energies, in the same gap, has (+1/−1) at 1.54 eV.", "At a charge of −1, it has 4 Ac at 2.66 to 2.72 Å and 4 S at 2.69 Å. At a charge of +1, it has 1 S at 2.32 Å, 2 Ac at 2.38 to 2.57 Å and 2 F at 2.46 to 2.72 Å, and one S atom has moved 1.3 Å away from it.", "HSE06 often makes so wide a gap too narrow, by a few tenths of an eV or, in the widest, by over 2 eV, so levels may lie further from one edge or both than is given, and one just inside the true gap may be missed."]}, "run_times": {"this_property": ["Our DFT code, r²SCAN single point (6 atoms, 64 k-points): 4 s on 4 vCPUs (Intel Xeon).", "Our DFT code, HSE06 single point with band energies (6 atoms, 64 k-points, bands at 1 k-point): 24 s on 16 vCPUs (AMD EPYC).", "Our DFT code, r²SCAN single point with band energies (6 atoms, 144 k-points, bands at 4 k-points): 7 s on 4 vCPUs (Intel Xeon).", "Our DFT code, r²SCAN DFPT Γ-point phonons, permittivity and Born charges with their ground state (6 atoms, 128 k-points, 128-point k-mesh for the field's response in a reduced basis, 864-point k-mesh for the sum of the electric susceptibility): 65 s on 16 vCPUs (Intel Xeon).", "pydefect, finite-size charge corrections, 13 runs: 2 to 3 s each on 4 vCPUs, summing to 28 s.", "Its runs, timed or not, include those on the perfect crystal, and the semilocal search for the defect's structures."]}}